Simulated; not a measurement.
{"formula": "CuGa3As2Se2", "space_group": "P-4m2", "property": "effective masses", "method": {"name": "r²SCAN without spin–orbit coupling or phonons, as the bare bands' conductivity masses, averaged over each edge's carriers at 300 K", "program": "The DFT code and BoltzTraP2 26.3.1"}, "notes": ["A carrier's mass is the harmonic mean over directions.", "The distance to the next band is the least at one k-point, among the states within 0.1 eV of the edge.", "A density-of-states mass gives the effective density of states at 300 K, and can lie under the conductivity mass where a band isn't parabolic.", "Spin–orbit coupling splits a degenerate valence top, and can make the holes' density-of-states mass lighter.", "The remaining notes are on the crystal's structure and ground state.", "r²SCAN puts Cu's and Ag's filled d levels too high, so such a compound's gap is typically 0.6 to 1.1 eV too narrow, and can close."], "caution": "Some of these results are doubtful; see the notes after them.", "structure": {"cell": {"a": 3.976, "c": 11.281}, "sites": [["Cu", "1a", 0, 0, 0], ["Ga", "1d", 0, 0, 0.5], ["Ga", "2f", 0.5, 0.5, 0.2484], ["As", "2g", 0, 0.5, 0.3737], ["Se", "2g", 0, 0.5, 0.8801]], "relaxed_in": "r²SCAN", "starting_structure": "a calculated one, made by putting other elements into a structure from the Materials Project or the Crystallography Open Database and relaxing it with the learned potential PET-OMat"}, "values": {"electron_mass_mₑ": 0.062, "electron_masses_by_direction_mₑ": {"in the ab plane": 0.059, "along c": 0.07}, "electron_density_of_states_mass_mₑ": 0.054, "effective_density_of_conduction_states_at_300_K_per_cm3": 3.2e+17, "conduction_bottom_at": "Γ", "distance_to_the_next_conduction_band_eV": 1.02, "hole_mass_mₑ": 0.59, "hole_masses_by_direction_mₑ": {"in the ab plane": 0.51, "along c": 0.87}, "hole_density_of_states_mass_mₑ": 1.4, "effective_density_of_valence_states_at_300_K_per_cm3": 4e+19, "valence_top_at": "Γ", "distance_to_the_next_valence_band_eV": 0.0}, "ground_state": {"method": "r²SCAN", "program": "dft", "energy_above_hull_meV_per_atom": 9, "magnetic_order": "none"}, "notes_on_the_results": {"notes": ["Two bands meet at the valence top.", "The gap of these bands, 0.30 eV, is well under HSE06's with spin–orbit coupling, 0.89, so a light band's mass is probably too light."], "on_the_method": {"known_error": "These bands' gap is far from HSE06's, which our tests don't cover, and a light band's mass can then be off by a factor of two or more."}}, "run_times": {"this_property": ["r²SCAN single point with band energies, 2 runs (8 atoms, 128 k-points): 28 s (bands at 44 k-points) and 37 s (bands at 139 k-points) on 4 vCPUs.", "r²SCAN single point with band energies, 4 runs (8 atoms, 128 k-points): from 13 s (bands at 250 k-points) to 34 s (bands at 320 k-points) on 16 vCPUs, summing to 75 s.", "BoltzTraP2, band interpolation and Boltzmann transport (8 atoms, 4 bands, 651 irreducible k-points): 14 s on 4 vCPUs (Intel Xeon).", "Together these used 25 vCPU-minutes."]}}